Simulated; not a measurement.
{"reaction": "SnH3(SiMe3) → SnH3 + SiMe3", "what": "Loss of SiMe3 from trihydrido(trimethylsilyl)tin as a radical, in the gas", "ligands": {"SiMe3": "trimethylsilyl"}, "about": "Each species is calculated as one uncharged molecule in vacuum, in its lowest form found, whatever its form in a real solid, liquid or vapour. Molecules are chosen to fill series, and some have never been made.", "series": ["Loss of SiMe3 from MH3(SiMe3) as a radical, in the gas", "Loss of X from SnH3X as a radical, in the gas", "Loss of SiMe3 from Sn(SiMe3)Z3 as a radical, in the gas"], "method": {"program": "The DFT code, in Gaussian basis sets, with all electrons and scalar relativity (X2C).", "structures": "Shapes, conformers and spins were searched with the learned potential OrbMol-v2. The lowest few of each spin were then relaxed in PBE0-D3(BJ), which also gave the harmonic vibrations. That used x2c-TZVPPall on C and H, and the energies' basis on other atoms.", "energies": "Single points on those structures, each with a search for lower electronic states, in x2c-TZVPPall (quadruple zeta from K on) with added diffuse functions, and with no counterpoise correction. Open shells are unrestricted, and so is a singlet where that lowers it. Each species has the spin that is lowest in ωB97M-V, which is the main method. ωB97M(2) is a double hybrid.", "CCSD(T)": "On restricted Hartree–Fock orbitals, in x2c-TZVPPall, plus MP2's change on going to x2c-QZVPPall with added diffuse functions. Hf to Hg instead have cc-pwCVTZ-PP and cc-pwCVQZ-PP, with core potentials. The valence is correlated, with any shells just under it, and the rest is frozen. It isn't extrapolated to a complete basis.", "thermal_terms": "An ideal gas at 1 bar, of rigid rotors with PBE0-D3(BJ)'s unscaled harmonic vibrations. The entropy of modes under about 100 cm⁻¹ is damped by Grimme's formula. Only one conformer counts, so entropies and free energies of floppy molecules are rough. All the methods share these terms, and the spin–orbit shift.", "charges_and_bond_orders": "Intrinsic charges and spin populations come from the DFT code's own form of intrinsic atomic orbitals, and bond orders are Wiberg–Mayer indices in similar orbitals.", "spin_orbit_coupling": "Its shift is that of self-consistent two-component PBE0, in a triple-zeta basis with spin–orbit core potentials on heavy atoms. A light degenerate radical has its first-order lowering instead, and a free F, Cl or Br atom has its hydride's shift plus that lowering (an atom's from the DFT code's built-in PBE atom)."}, "check_against_measurements": "On 36 measured main-group bond enthalpies (nearly all to H, halogens or alkyls, and none of them to Ga or In), ωB97M-V is off by a mean of 10 kJ/mol (3.1%), and passes the marks that were set beforehand. Its changes between like molecules are 18% off, and 40 of the 40 clear ones have the right sign. The other methods' mean errors are PBE0-D3(BJ) 4.7% on 39, r²SCAN-D4 5.4% on 39, ωB97M(2) 3.3%, CCSD(T) 3.3% on 38. Cases that the two ωB97M functionals were probably fitted to don't count for those.", "check_of_the_search": "Of 139 random reactions that were searched again, with 2.5 times the effort and other random starts, 0 of 263 species and 2 of 32 saddles came out over 4 kJ/mol lower. The largest fall in a barrier was 41 kJ/mol (13%). The reaction enthalpies moved by a mean of 0.1 kJ/mol (0.04%). That leaves out 1 whose repeat hadn't ended.", "products_less_reactants": {"enthalpy_at_298_K_kJ_per_mol": {"ωB97M-V": 289.5, "PBE0-D3(BJ)": 278.8, "r²SCAN-D4": 265.5, "ωB97M(2)": 290.9, "CCSD(T)": 288.3}, "agreement": "The 5 values agree on its sign. They span 25 kJ/mol, or 9% of ωB97M-V's.", "its_parts_kJ_per_mol": {"ωB97M-V electronic energy": 298.6, "spin–orbit shift": -0.2, "PBE0-D3(BJ) zero-point energy": -10.4, "heating to 298 K": 1.5}, "PBE0-D3(BJ)_entropy_at_298_K_J_per_mol_K": 162, "ωB97M-V_Gibbs_energy_at_1_bar_kJ_per_mol": {"298 K": 241, "500 K": 207, "700 K": 174}, "D3(BJ)_dispersion's_part_of_PBE0's_value_kJ_per_mol": 10.8}, "the_broken_bond_in_PBE0-D3(BJ)": {"ligand": "SiMe3", "distances_Å": {"Sn–Si": 2.573}, "bond_order": 0.92, "relaxed_force_constant_N_per_m": 133, "ligand's_intrinsic_charge_e": 0.06, "ligand's_Bader_charge_e": 0.09, "electronic_energy_to_part_the_unrelaxed_fragments_kJ_per_mol": 289, "their_relaxation_afterwards_kJ_per_mol": {"the rest": -2, "the ligand": 0}}, "ceilings_on_the_rate": {"method": "A rough ceiling, as no path was searched: the equilibrium constant, times the rate at which the two products would rejoin if every collision of hard spheres 5 Å across did so, and at most kT/h. A barrier to rejoining, a change of spin or the need to line up makes the real rate lower, perhaps by powers of ten. It's the forward rate alone, in the high-pressure limit, so a small molecule at a reactor's pressure can be far slower, and a surface far faster. The rates aren't checked against measurements, and an error of 10 kJ/mol changes one 8-fold at 300 °C. The methods share their entropies, whose error can be tenfold too, and isn't in the spread.", "200 °C": {"log10_of_the_rate_per_s": {"ωB97M-V": -13.6, "PBE0-D3(BJ)": -12.5, "r²SCAN-D4": -11.0, "ωB97M(2)": -13.8, "CCSD(T)": -13.5}, "spread_across_methods_in_powers_of_ten": 2.8, "in_ωB97M-V": {"set_by": "the products' parting", "ΔH_kJ_per_mol": 288, "log10_of_the_prefactor_of_exp(−ΔH/RT)_per_s": 18.1}}, "300 °C": {"log10_of_the_rate_per_s": {"ωB97M-V": -8.1, "PBE0-D3(BJ)": -7.1, "r²SCAN-D4": -5.9, "ωB97M(2)": -8.2, "CCSD(T)": -8.0}, "spread_across_methods_in_powers_of_ten": 2.3, "in_ωB97M-V": {"set_by": "the products' parting", "ΔH_kJ_per_mol": 286, "log10_of_the_prefactor_of_exp(−ΔH/RT)_per_s": 18.0}}, "400 °C": {"log10_of_the_rate_per_s": {"ωB97M-V": -4.2, "PBE0-D3(BJ)": -3.4, "r²SCAN-D4": -2.3, "ωB97M(2)": -4.3, "CCSD(T)": -4.1}, "spread_across_methods_in_powers_of_ten": 2.0, "in_ωB97M-V": {"set_by": "the products' parting", "ΔH_kJ_per_mol": 285, "log10_of_the_prefactor_of_exp(−ΔH/RT)_per_s": 17.9}}}, "species": [{"species": "SnH3(SiMe3)", "name": "trihydrido(trimethylsilyl)tin", "formula": "C3H12SiSn", "spin": "singlet", "starts_relaxed": {"by the learned potential": 16, "by DFT, until clearly higher": 2}, "in_PBE0-D3(BJ)": {"bonds_to_the_centre": [{"ligand": "H", "count": 3, "distances_Å": {"Sn–H": 1.716}, "bond_order": 0.96, "relaxed_force_constant_N_per_m": 210, "ligand's_intrinsic_charge_e": -0.14}, {"ligand": "SiMe3", "count": 1, "distances_Å": {"Sn–Si": 2.573}, "bond_order": 0.92, "relaxed_force_constant_N_per_m": 133, "ligand's_intrinsic_charge_e": 0.06}], "angles_degrees": {"H–Sn–H": [107], "H–Sn–Si": [112]}, "centre's_charge_e": {"intrinsic": 0.35, "Bader": 0.98}, "dipole_moment_D": 1.92, "highest_filled_level_eV": -7.2, "orbital_gap_eV": 6.84, "zero_point_energy_kJ_per_mol": 343.9, "entropy_at_298_K_J_per_mol_K": 415, "strongest_harmonic_infrared_bands_[cm⁻¹,km/mol]": [[623, 54], [674, 281], [864, 249], [1271, 62], [1907, 548]], "atoms_Å": "Sn 0.000 0.000 0.000; H -1.519 -0.705 -0.371; H 0.704 -0.970 1.228; H 0.981 -0.184 -1.394; C -1.400 2.566 2.175; Si -0.221 2.461 0.720; C 1.468 3.108 1.219; C -0.890 3.467 -0.716; H -1.035 1.985 3.025; H -2.390 2.190 1.911; H -1.509 3.605 2.499; H 2.173 3.058 0.387; H 1.884 2.533 2.048; H 1.394 4.152 1.536; H -0.990 4.517 -0.426; H -1.873 3.109 -1.028; H -0.224 3.418 -1.579"}}, {"species": "SnH3", "name": "tin trihydride", "formula": "H3Sn", "spin": "doublet", "⟨S²⟩_in_ωB97M-V": 0.751, "starts_relaxed": {"by the learned potential": 16, "by DFT, until clearly higher": 3}, "in_PBE0-D3(BJ)": {"bonds_to_the_centre": [{"ligand": "H", "count": 3, "distances_Å": {"Sn–H": 1.716}, "bond_order": 0.96, "relaxed_force_constant_N_per_m": 209, "ligand's_intrinsic_charge_e": -0.13}], "angles_degrees": {"H–Sn–H": [110]}, "centre's_charge_e": {"intrinsic": 0.38, "Bader": 1.01}, "centre's_intrinsic_spin_population": 0.93, "dipole_moment_D": 0.27, "highest_filled_level_eV": -6.13, "orbital_gap_eV": 3.09, "zero_point_energy_kJ_per_mol": 46.1, "entropy_at_298_K_J_per_mol_K": 240, "strongest_harmonic_infrared_bands_[cm⁻¹,km/mol]": [[632, 93], [697, 132], [1870, 29], [1907, 440]], "atoms_Å": "Sn 0.000 0.000 0.000; H 1.246 -0.914 -0.747; H 0.474 1.646 0.113; H -0.314 -0.622 1.568"}}, {"species": "SiMe3", "name": "trimethylsilyl radical", "formula": "C3H9Si", "smiles": "C[Si](C)C", "spin": "doublet", "⟨S²⟩_in_ωB97M-V": 0.751}], "run_times": ["search over shapes, conformers and spins, with the learned potential OrbMol-v2, 3 runs (4 to 17 atoms): 18 to 60 s each on 4 vCPUs (AMD EPYC).", "PBE0-D3(BJ) relaxations and vibrations, in the DFT code (17 atoms): 146 s on 8 vCPUs (AMD EPYC).", "single points in four functionals, with PBE0's charges and bond orders, in the DFT code (17 atoms): 113 s on 8 vCPUs (AMD EPYC).", "PBE0-D3(BJ) relaxations and vibrations, in the DFT code, 2 runs (4 to 13 atoms): 36 to 40 s each on 4 vCPUs (AMD EPYC).", "single points in four functionals, with PBE0's charges and bond orders, in the DFT code, 2 runs (4 to 13 atoms): 15 to 38 s each on 4 vCPUs (AMD EPYC).", "PBE0 single points without and with spin–orbit coupling, in the DFT code, 3 runs (4 to 17 atoms): 5 to 22 s each on 4 vCPUs (AMD EPYC).", "CCSD(T) in a triple-zeta basis, and MP2 in a quadruple-zeta one, in the DFT code, 2 runs (13 to 17 atoms): 49 to 125 s each on 16 vCPUs (AMD EPYC).", "CCSD(T) in a triple-zeta basis, and MP2 in a quadruple-zeta one, in the DFT code (4 atoms): 10 s on 4 vCPUs (AMD EPYC).", "PBE0-D3(BJ) single points of the two unrelaxed fragments, in the DFT code (4 atoms): 8 s on 4 vCPUs (AMD EPYC)."]}